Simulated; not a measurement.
{"formula": "La3HfBi5", "space_group": "P6_3/mcm", "property": "dilute substitutional solute", "of": {"solute": "Y"}, "method": {"name": "r²SCAN+rVV10 supercell, relaxed in a fixed cell and corrected for its strain", "program": "dft", "known_error": "In pure non-magnetic metals, plain r²SCAN missed 22 measured heats of solution by 0.13 eV on average and up to 0.5, 32 changes of volume by 0.6 Å³ and up to 3.8, with transition metals' the worst, and 18 bindings with a vacancy by 0.07 eV and up to 0.2, and all three heats at saturation were 0.3 to 0.7 eV too high; no compound was checked."}, "notes": ["One atom of Y took the place of one of La or Hf or Bi in a supercell of 54 atoms that repeats every 9.8 Å, and the atoms were relaxed in the fixed cell. Each of four unlike sites was calculated.", "An element's sites are numbered in the order in which the structure lists them.", "The values leave out spin–orbit coupling."], "values": {"replaces": "La", "heat_of_solution_from_its_element_eV": -2.03, "chemical_potential_of_the_replaced_atom_for_that_heat_from_its_element_eV": -2.76, "heat_of_solution_at_saturation_eV": 0.25, "change_of_volume_Å3_per_solute_atom": -5.7}, "structure": {"cell": {"a": 9.812, "c": 6.507}, "sites": [["La", "6g", 0.3811, 0, 0.25], ["Hf", "2b", 0, 0, 0], ["Bi", "4d", "1/3", "2/3", 0], ["Bi", "6g", 0.7416, 0, 0.25]], "relaxed_in": "r²SCAN+rVV10", "starting_structure": "a measured one from the Crystallography Open Database"}, "ground_state": {"method": "r²SCAN+rVV10", "program": "dft", "energy_above_hull_meV_per_atom": 0, "magnetic_order": "none"}, "notes_on_the_results": {"notes": ["Its heat of solution on La is −2.03 eV, counted from hcp Y (space group P6_3/mmc, ferromagnetic in r²SCAN+rVV10, unlike the real metal; the moments lower that metal by about 40 meV per Y atom), so dissolving it gives off heat. That is for the growth of the host that favours the solute most, with a chemical potential, counted from the element at 0 K, of −2.76 eV for La, in equilibrium with elemental Bi and solid HfBi₂ from Alexandria. The heat would be −1.90 eV on Hf, 1.14 eV on Bi1 and 1.57 eV on Bi2, in the growth that favours each. So those differences needn't be site preferences. The Y prefers the site of La to that of Hf by 0.48 eV where the host is grown poorest in La, the site of Hf to that of La by 0.07 eV where it is poorest in Hf, and the site of La to that of Hf by 0.36 eV where it is poorest in Bi. At saturation the heat on La is 0.25 eV, with chemical potentials, counted from the elements at 0 K, of −2.28 eV for Y and −2.76 eV for La, in equilibrium with solid HfBi₂ from Alexandria and solid YBi from the Materials Project. That heat depends on how stable solid HfBi₂ really is, for which only a predicted structure was used. The higher the heat at saturation, the less dissolves.", "With the Y on La, relaxing moves the nearest atoms: 9 Bi by 0.04 Å inwards on average. The Y ends 0.06 Å off the site, and as nearest neighbours has 9 Bi at 3.21 to 3.59 Å. By the cell's stress and the host's bulk modulus, each atom of Y would shrink the crystal by 5.7 Å³, or 19% of a mean atom's volume. This state has no moments, and no run started with one on the solute.", "On Hf the Y would change the volume by +11.1 Å³, and has 6 Bi at 3.09 Å and 2 Hf at 3.35 Å. On Bi1 it would change the volume by +5.2 Å³, and has 8 Bi at 3.08 to 3.76 Å and 6 La at 3.82 Å. On Bi2 it would change the volume by +6.6 Å³, and has 2 Hf at 3.36 Å, 5 La at 3.44 to 3.70 Å and 4 Bi at 3.58 Å.", "No site between the atoms was calculated. Each cell was relaxed again after the Y had been pushed 0.3 Å off its place, so that no symmetry could hold it. That gained no more than 0.02 eV. A lower form may still have been missed. Zero-point motion and the entropy of vibrations are left out."]}, "run_times": {"this_property": ["Choice of a supercell: 2 s on 16 vCPUs (AMD EPYC).", "r²SCAN+rVV10 single point (18 atoms, 324 k-points): 46 s on 4 vCPUs (AMD EPYC 9R45).", "r²SCAN+rVV10 single point, 6 runs: from 21 s (18 atoms, 324 k-points) to 3.4 min (54 atoms, 108 k-points) on 16 vCPUs (AMD EPYC), summing to 11 min.", "r²SCAN+rVV10 relaxation in a fixed cell, 12 runs (54 atoms, 18 k-points): from 24 s (4 steps) to 2.9 min (7 steps) on 16 vCPUs (AMD EPYC), summing to 19 min.", "Together these used 8.1 vCPU-hours.", "Its runs, timed or not, include those on the perfect crystal, but not any shared ones behind its elements' energies and its competing phases."]}}